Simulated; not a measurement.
{"material": "amorphous Fe₄₈P₂₅Co₂₂Si₅", "nominal_atomic_percent": {"Co": 22.0, "Fe": 48.0, "P": 25.0, "Si": 5.0}, "how_its_cells_were_made": "The learned potential PET-OMat-S 1.0 cooled 4 melts of about 100 atoms (starting temperature 1500 to 1700 K) at 16 to 19 K/ps, with its pressure corrected to DFT's, to 45% of their starting temperature, and then to 300 K in a few ps. VASP, in r²SCAN at one k-point, with collinear spin from a ferromagnetic start, then relaxed each glass's atoms and volume at 0 K. So fast a quench leaves more disorder than a real glass has, and the composition may really crystallise or unmix.", "cell": "Number 1 of 4. One cell's values scatter about the glass's.", "atoms_in_the_cell": {"Co": 22, "Fe": 47, "P": 24, "Si": 5}, "structure": {"method": "A learned potential's quench, relaxed in r²SCAN by VASP.", "cubic_cell_side_angstrom": 10.393, "positions_angstrom": {"Co": [[2.5, 0.19, 8.66], [6.04, 1.31, 7.6], [2.12, 6.48, 0.93], [0.22, 9.3, 2.16], [8.74, 6.77, 4.58], [9.02, 5.26, 10.05], [0.76, 3.96, 6.65], [6.15, 5.46, 7.33], [7.25, 2.55, 4.0], [7.98, 9.83, 8.25], [9.42, 4.43, 4.22], [9.26, 2.37, 5.47], [2.88, 4.51, 8.3], [5.31, 2.16, 2.56], [2.35, 6.39, 4.78], [10.27, 1.32, 1.75], [8.8, 7.75, 9.68], [6.99, 6.58, 0.8], [7.45, 0.64, 5.67], [0.38, 7.9, 5.87], [6.42, 8.74, 2.43], [4.69, 5.6, 5.18]], "Fe": [[0.7, 1.08, 4.17], [1.41, 4.24, 4.17], [3.86, 7.37, 2.98], [8.73, 1.79, 7.69], [8.98, 10.19, 0.37], [9.58, 2.48, 10.07], [7.43, 3.61, 8.72], [1.81, 8.3, 7.98], [4.97, 8.57, 4.75], [4.8, 8.21, 0.74], [4.44, 6.24, 9.56], [6.26, 6.61, 3.27], [3.81, 4.1, 0.61], [4.3, 9.97, 2.73], [8.06, 7.53, 6.98], [2.9, 2.63, 2.95], [0.44, 6.32, 3.01], [10.33, 6.28, 7.97], [2.05, 0.49, 2.13], [6.06, 0.33, 1.0], [7.81, 1.86, 1.68], [6.19, 4.33, 2.28], [6.16, 7.84, 8.72], [4.24, 9.39, 7.09], [5.04, 1.14, 5.14], [7.42, 8.77, 4.67], [8.65, 4.69, 6.64], [4.67, 3.36, 6.74], [9.64, 10.17, 6.0], [0.11, 0.24, 8.26], [5.41, 10.17, 9.21], [1.37, 2.47, 8.64], [3.88, 6.73, 7.19], [1.83, 10.29, 6.18], [8.8, 0.25, 3.56], [2.63, 2.43, 5.49], [1.98, 8.91, 3.9], [0.85, 8.72, 10.24], [1.82, 2.54, 0.62], [3.84, 2.2, 9.17], [5.85, 2.75, 0.04], [7.03, 4.75, 4.78], [8.68, 7.9, 2.08], [1.02, 4.61, 10.03], [9.91, 3.91, 1.71], [3.69, 4.96, 3.04], [3.42, 10.13, 0.28]], "P": [[4.89, 6.0, 1.36], [2.87, 4.67, 6.13], [2.69, 8.22, 5.89], [2.43, 8.58, 1.66], [6.51, 6.8, 5.54], [3.8, 1.23, 7.15], [0.14, 5.78, 5.57], [6.39, 9.44, 6.76], [5.03, 4.18, 8.85], [9.39, 2.47, 3.32], [3.79, 8.47, 9.04], [0.85, 0.64, 10.29], [2.97, 0.57, 4.25], [3.98, 1.69, 1.01], [9.93, 8.55, 7.88], [1.73, 4.49, 1.88], [7.73, 3.91, 0.7], [9.83, 8.68, 4.1], [7.11, 8.84, 0.21], [9.9, 3.99, 8.44], [7.64, 6.1, 8.69], [0.61, 1.73, 6.55], [2.15, 6.4, 9.09], [10.26, 6.75, 0.71]], "Si": [[7.03, 2.93, 6.32], [7.43, 1.27, 9.62], [6.48, 0.4, 3.43], [8.3, 5.54, 2.62], [4.98, 3.43, 4.38]]}}, "density": {"method": "The volume that VASP's r²SCAN gave after the learned potential's quench.", "known_error": "Against 31 measured amorphous metals it was 3% high on average, and its root-mean-square error in a change was 9%.", "g_per_cm3": 7.11}}